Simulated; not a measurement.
{"material": "amorphous SiO₂/largely crystalline HfO₂ with an oxide layer of In", "family": "dipole layers between amorphous silica and largely crystalline hafnia", "design": {"dopant": "In", "codopant": null, "share": 50}, "added_cations_1e14_per_cm2": {"In": 7.26}, "method": "Learned potentials made this structure. NEP89 quenched the two films, and PET-MAD relaxed them, and then, with every mass set to 25 u, melted the middle of the stack at 5000 K, held it at 3200 K for 4.5 ps, cooled it to 1400 K in 9 ps and then to 100 K, and relaxed it. r²SCAN at 500 eV (PAW, Γ point, dipole correction) then relaxed it for up to 12 steps, towards 0.12 eV/Å. Atoms tagged 0 stayed where the potentials put them, and those tagged 2 moved as one body. The undoped stacks' and crystalline oxides' values were calculated beforehand in the DFT code, with the same PAW files. A threshold shift is the vacuum step of a blank, which is the same stack with a layer of HfO₂, less this stack's.", "check_against_measurements": "This method missed its check: for six elements, differences between mean shifts were 0.32 V off, where 0.25 was allowed and predicting no change gives 0.44. That supports a large change's direction, and not its size. The other quantities are unchecked. No measured shift was compared for In.", "limits": "There is no silicon channel, gate metal or fixed charge, and the layer was put at the interface by hand. The potentials have no explicit long-range electrostatics. PET-MAD's energies favour large dipoles more than r²SCAN's do, so it probably exaggerates differences between layers. The slab's free faces can set its gap. The melt's height is fixed by an assumed volume for each oxide, which the added thickness mostly repeats.", "note": "This is one small glass. Its step scatters from glass to glass by 0.6 to 1.2 V, depending on the layer, so only the mean of many is a prediction. A state's shares are as the DFT code divides it among the atoms, and another division would give other shares.", "zero_of_the_shifts": "The blank only adds HfO₂ to HfO₂, which should shift nothing, yet its vacuum step lies 0.26 ± 0.05 V from that of the stack with no layer, for an unknown cause. So the zero of these shifts is unsure by about that much, and those from the blank were mostly more negative than the measured ones. This layer's mean shift is negative from the blank and positive from the stack with no layer, so the calculation doesn't show which way it moves a threshold.", "threshold_shift_of_all_cells_V": {"mean": -0.026, "standard_error": 0.066, "cells": 124, "mean_from_the_stack_with_no_layer": 0.25}, "r2SCAN": {"vacuum_step_hafnia_less_silica_eV": -0.945, "slab_gap_eV": 3.319, "highest_filled_state_shares": {"O": 0.95, "Si": 0.01, "Hf": 0.02, "In": 0.01}, "lowest_empty_state_shares": {"O": 0.57, "Si": 0.04, "Hf": 0.09, "In": 0.3}, "threshold_shift_V": 0.491, "largest_force_left_eV_per_angstrom": 0.107, "dopants": {"In": {"effective_coordination_number": 4.84, "oxygen_bond_angstrom": 2.116, "share_of_its_oxygens_on_Si": 0.52, "share_of_its_oxygens_on_Hf": 0.61}}, "Si_O_Si_bridges": 39, "oxygens_on_one_Si": 18, "O_O_bonds": 0}, "structure_from_the_learned_potentials": {"cell_angstrom": [10.5, 10.5, 29.0], "elements": "O O Si Si Si O O O Si O O Si O O Si O Si O Si Si O O O O O Si O Si O O O O Si O Si Si O O Si O O O O Si O O O O O O Si O O Si O O O O O O Si O Si O Si Si O O O Si Si O O O O O O O Hf O O Hf O Hf O Hf Hf O Hf O Hf Hf O O Hf O O O Hf O O O O O O Hf O O Hf O O Hf O O Hf O Hf O Hf O Hf Hf Hf O Hf O Hf O O O Hf O O O O O O O O O Hf O O Hf In In O O O O O In O O In O O O In In O O In In", "tags": "11100011100110011011101000011110000000100010011110101111001111101011100022111121112122111221121122212221122111211111211112212211121212112211111211111111111111111111", "positions_angstrom": [[5.781, 8.475, 9.963], [9.983, 1.125, 9.756], [1.782, 7.852, 10.266], [5.177, 0.056, 6.766], [10.236, 8.836, 7.152], [8.065, 0.122, 8.465], [1.085, 5.292, 12.132], [1.915, 1.456, 10.523], [2.671, 10.306, 15.519], [1.141, 4.42, 7.546], [4.697, 5.555, 5.586], [10.228, 4.483, 12.227], [2.462, 8.914, 16.372], [2.021, 5.082, 5.181], [1.091, 3.98, 5.979], [3.078, 7.348, 11.113], [5.329, 0.423, 14.096], [6.965, 6.523, 6.729], [9.213, 10.205, 9.521], [4.804, 4.589, 9.426], [1.313, 6.617, 9.259], [5.476, 10.496, 8.329], [7.831, 6.865, 9.102], [4.266, 1.364, 6.367], [8.49, 2.088, 6.736], [3.159, 6.142, 5.711], [2.283, 10.496, 5.396], [5.489, 10.121, 9.879], [8.848, 5.131, 11.669], [3.99, 0.29, 10.197], [5.539, 5.847, 10.166], [9.384, 10.019, 6.356], [2.674, 8.983, 5.909], [4.204, 9.258, 6.487], [2.622, 1.268, 6.379], [8.585, 3.684, 6.393], [8.774, 4.814, 7.573], [2.877, 6.382, 7.299], [2.545, 0.326, 9.42], [6.706, 0.15, 6.16], [2.934, 7.616, 5.028], [1.292, 8.655, 6.741], [0.104, 0.826, 12.356], [8.154, 0.487, 6.887], [1.854, 2.555, 5.801], [8.956, 9.448, 10.874], [3.18, 4.723, 9.255], [6.421, 1.279, 15.009], [4.896, 3.283, 10.361], [9.471, 7.399, 6.959], [5.364, 5.34, 14.205], [7.084, 4.106, 5.802], [7.194, 7.14, 11.719], [0.327, 1.644, 10.99], [6.495, 0.235, 10.923], [6.392, 9.683, 13.859], [10.009, 3.853, 5.546], [5.543, 4.683, 7.949], [4.135, 10.159, 14.851], [0.712, 8.067, 11.444], [6.57, 7.067, 10.12], [5.898, 6.529, 15.147], [9.242, 5.114, 15.022], [2.164, 1.002, 7.939], [7.766, 5.854, 12.645], [2.068, 5.464, 8.362], [0.006, 3.161, 11.349], [2.116, 9.277, 9.486], [7.768, 9.264, 16.756], [8.352, 6.4, 7.592], [6.032, 5.204, 6.476], [10.206, 9.215, 8.733], [9.364, 3.356, 22.328], [1.858, 10.216, 21.709], [10.044, 1.804, 20.51], [8.584, 6.254, 13.995], [2.396, 10.283, 18.699], [4.911, 4.001, 15.084], [3.3, 8.617, 22.158], [10.414, 8.595, 19.683], [1.027, 1.999, 18.367], [7.992, 10.438, 15.17], [9.942, 8.7, 23.972], [5.898, 3.71, 21.125], [1.888, 1.622, 23.634], [3.069, 1.58, 21.971], [8.745, 8.937, 18.544], [2.301, 5.043, 19.939], [3.363, 1.685, 18.325], [4.118, 3.398, 22.124], [8.675, 1.437, 22.123], [0.734, 0.218, 19.762], [4.344, 6.669, 17.943], [6.799, 4.773, 22.868], [5.886, 10.307, 21.135], [7.391, 9.782, 19.67], [9.755, 7.05, 22.087], [7.201, 7.763, 23.899], [5.926, 6.637, 22.947], [2.316, 1.898, 20.207], [9.869, 10.192, 21.833], [1.493, 3.572, 21.834], [1.969, 8.668, 23.788], [7.645, 4.476, 20.324], [1.435, 7.747, 14.034], [0.615, 6.943, 23.548], [1.712, 6.832, 21.849], [4.794, 3.179, 19.542], [3.321, 8.499, 18.239], [9.656, 3.648, 18.321], [1.881, 5.047, 23.857], [2.425, 6.521, 12.814], [9.508, 1.194, 15.243], [4.196, 5.76, 13.189], [8.18, 5.001, 18.485], [2.903, 8.096, 20.204], [8.708, 5.26, 22.089], [6.318, 4.748, 17.834], [0.646, 3.414, 19.854], [1.658, 7.102, 18.059], [0.999, 6.872, 19.925], [3.012, 5.193, 22.148], [0.5, 3.405, 23.528], [8.035, 7.012, 18.204], [8.371, 8.56, 22.494], [9.884, 1.44, 23.816], [4.088, 4.94, 18.885], [10.144, 5.333, 20.154], [2.709, 1.188, 16.371], [7.368, 10.353, 22.492], [2.754, 3.587, 15.49], [9.905, 5.231, 23.869], [3.137, 3.714, 17.541], [5.385, 8.408, 21.71], [7.463, 6.94, 21.543], [4.781, 5.528, 20.913], [3.93, 6.783, 23.209], [4.296, 0.041, 22.396], [2.496, 2.814, 13.51], [4.785, 0.495, 19.611], [9.888, 2.014, 17.123], [6.778, 1.906, 21.366], [7.816, 1.627, 17.271], [0.676, 10.29, 23.422], [3.708, 2.401, 11.76], [0.333, 9.262, 13.039], [9.938, 4.088, 13.822], [8.254, 4.212, 15.961], [0.812, 3.008, 15.877], [9.897, 0.08, 18.129], [10.115, 5.942, 16.076], [0.623, 1.917, 14.086], [2.376, 5.42, 15.067], [5.201, 9.036, 17.643], [1.38, 6.985, 15.977], [1.494, 10.474, 14.415], [6.58, 4.895, 13.161], [5.062, 1.787, 17.254], [6.425, 3.083, 16.327], [6.274, 0.314, 17.99], [8.912, 9.367, 13.751], [4.872, 1.265, 12.871], [6.155, 7.233, 17.008], [7.436, 9.359, 12.139]]}, "structure_after_r2SCAN": {"cell_angstrom": [10.5, 10.5, 29.0], "elements": "O O Si Si Si O O O Si O O Si O O Si O Si O Si Si O O O O O Si O Si O O O O Si O Si Si O O Si O O O O Si O O O O O O Si O O Si O O O O O O Si O Si O Si Si O O O Si Si O O O O O O O Hf O O Hf O Hf O Hf Hf O Hf O Hf Hf O O Hf O O O Hf O O O O O O Hf O O Hf O O Hf O O Hf O Hf O Hf O Hf Hf Hf O Hf O Hf O O O Hf O O O O O O O O O Hf O O Hf In In O O O O O In O O In O O O In In O O In In", "tags": "11100011100110011011101000011110000000100010011110101111001111101011100022111121112122111221121122212221122111211111211112212211121212112211111211111111111111111111", "positions_angstrom": [[5.732, 8.438, 9.868], [10.043, 1.196, 9.65], [1.783, 7.871, 10.219], [5.177, 0.056, 6.766], [10.236, 8.836, 7.152], [8.065, 0.122, 8.465], [1.084, 5.396, 12.103], [1.949, 1.518, 10.492], [2.728, 10.493, 15.428], [1.141, 4.42, 7.546], [4.697, 5.555, 5.586], [10.237, 4.57, 12.131], [2.472, 9.119, 16.297], [2.021, 5.082, 5.181], [1.091, 3.98, 5.979], [3.102, 7.376, 11.025], [5.38, 0.559, 14.014], [6.965, 6.523, 6.729], [9.259, 10.269, 9.498], [4.813, 4.597, 9.417], [1.293, 6.623, 9.233], [5.476, 10.496, 8.329], [7.841, 6.871, 9.096], [4.266, 1.364, 6.367], [8.49, 2.088, 6.736], [3.159, 6.142, 5.711], [2.283, 10.496, 5.396], [5.464, 10.08, 9.867], [8.845, 5.203, 11.587], [3.981, 0.244, 10.187], [5.563, 5.831, 10.174], [9.384, 10.019, 6.356], [2.674, 8.983, 5.909], [4.204, 9.258, 6.487], [2.622, 1.268, 6.379], [8.585, 3.684, 6.393], [8.774, 4.814, 7.573], [2.877, 6.382, 7.299], [2.549, 0.342, 9.42], [6.706, 0.15, 6.16], [2.934, 7.616, 5.028], [1.292, 8.655, 6.741], [0.105, 0.984, 12.288], [8.154, 0.487, 6.887], [1.854, 2.555, 5.801], [9.06, 9.622, 10.922], [3.184, 4.734, 9.262], [6.485, 1.483, 14.844], [4.917, 3.277, 10.325], [9.471, 7.399, 6.959], [5.367, 5.484, 14.123], [7.084, 4.106, 5.802], [7.203, 7.209, 11.672], [0.352, 1.753, 10.899], [6.491, 0.156, 10.91], [6.446, 9.817, 13.826], [10.009, 3.853, 5.546], [5.543, 4.683, 7.949], [4.229, 10.327, 14.861], [0.757, 8.087, 11.442], [6.559, 7.075, 10.085], [5.922, 6.677, 15.046], [9.283, 5.21, 14.934], [2.164, 1.002, 7.939], [7.78, 5.918, 12.581], [2.068, 5.464, 8.362], [0.038, 3.286, 11.201], [2.074, 9.309, 9.462], [7.798, 9.402, 16.668], [8.352, 6.4, 7.592], [6.032, 5.204, 6.476], [10.206, 9.215, 8.733], [9.427, 3.534, 22.224], [1.921, 10.395, 21.605], [10.129, 1.974, 20.431], [8.61, 6.34, 13.911], [2.458, 10.462, 18.617], [4.904, 4.157, 15.008], [3.364, 8.795, 22.053], [10.466, 8.749, 19.581], [1.069, 2.154, 18.276], [8.033, 10.613, 15.108], [10.006, 8.878, 23.868], [5.975, 3.884, 21.033], [1.952, 1.8, 23.53], [3.133, 1.758, 21.867], [8.796, 9.094, 18.456], [2.377, 5.223, 19.842], [3.408, 1.865, 18.233], [4.181, 3.577, 22.019], [8.739, 1.616, 22.019], [0.786, 0.38, 19.669], [4.429, 6.852, 17.82], [6.863, 4.951, 22.764], [5.949, 10.492, 21.051], [7.453, 9.943, 19.586], [9.818, 7.228, 21.982], [7.265, 7.942, 23.795], [5.989, 6.815, 22.843], [2.388, 2.105, 20.104], [9.932, 10.37, 21.728], [1.557, 3.75, 21.73], [2.033, 8.846, 23.683], [7.695, 4.673, 20.203], [1.466, 7.922, 13.969], [0.678, 7.121, 23.443], [1.775, 7.01, 21.745], [4.886, 3.371, 19.437], [3.358, 8.674, 18.141], [9.67, 3.785, 18.259], [1.944, 5.226, 23.753], [2.415, 6.647, 12.764], [9.592, 1.306, 15.17], [4.209, 5.902, 13.102], [8.202, 5.162, 18.345], [2.964, 8.268, 20.099], [8.772, 5.438, 21.984], [6.349, 4.88, 17.719], [0.713, 3.588, 19.753], [1.722, 7.259, 17.955], [1.063, 7.027, 19.833], [3.076, 5.371, 22.044], [0.564, 3.583, 23.424], [8.07, 7.174, 18.098], [8.434, 8.738, 22.39], [9.948, 1.618, 23.711], [4.18, 5.128, 18.787], [10.224, 5.498, 20.073], [2.721, 1.383, 16.273], [7.432, 10.532, 22.387], [2.763, 3.776, 15.444], [9.968, 5.409, 23.764], [3.164, 3.896, 17.474], [5.449, 8.586, 21.606], [7.523, 7.127, 21.436], [4.85, 5.714, 20.805], [3.994, 6.962, 23.105], [4.36, 0.219, 22.291], [2.519, 3.003, 13.452], [4.837, 0.703, 19.539], [9.932, 2.176, 17.045], [6.835, 2.082, 21.267], [7.854, 1.735, 17.127], [0.74, 10.468, 23.317], [3.692, 2.551, 11.756], [0.357, 9.414, 12.944], [9.936, 4.165, 13.725], [8.306, 4.312, 15.887], [0.826, 3.192, 15.8], [9.937, 0.242, 18.046], [10.145, 6.06, 15.982], [0.676, 2.06, 14.014], [2.391, 5.604, 14.987], [5.229, 9.239, 17.558], [1.375, 7.173, 15.894], [1.609, 10.645, 14.262], [6.586, 4.98, 13.105], [5.096, 1.939, 17.136], [6.448, 3.232, 16.211], [6.316, 0.494, 17.924], [8.964, 9.482, 13.741], [4.831, 1.304, 12.764], [6.218, 7.48, 16.872], [7.5, 9.367, 12.136]]}, "run_times": ["melt and quench of 2 cells with the learned potential PET-MAD, 64 runs (164 atoms): 2,241 to 4,167 s each on 4 vCPUs (AMD EPYC, Intel Xeon).", "r²SCAN relaxation, 127 runs (164 atoms): 98 to 1,196 s each on 16 vCPUs (AMD EPYC, Intel Xeon).", "HSE06 single point, 4 runs (164 atoms): 420 to 508 s each on 16 vCPUs (AMD EPYC)."]}